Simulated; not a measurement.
{"formula": "NaLaNiWO6", "space_group": "P2_1/m", "property": "orbital make-up of the electronic states", "method": {"name": "r²SCAN+U (U = 2.4 eV on Ni and 3 eV on W), with Löwdin's projections of the states", "program": "our DFT code", "known_error": "In our tests on eleven compounds of Cr to Ni, VASP's U, which acts on other orbitals than our DFT code's, gave the d states 1 to 9 points more of the valence edge, in one made the lowest empty state another band's, and moved the d states' centre up by up to 0.4 eV and the anion's p down by up to 0.6 in the five where those were compared, while another choice of orbitals often changes a share by 10 to 60% of itself."}, "notes": ["Our DFT code projects the states on free atoms' orbitals, made orthogonal by Löwdin's method, and our own script averages over energy, so counts and shares are approximate.", "A shell's centre is the mean energy of the middle 80% of its filled states, over all its element's atoms, and its marks are the means around their 10% and 90% points. Its count includes its share of the bonds, so a formally empty shell has one too.", "What a shell has below the lowest energy that is counted, as in the 2s bands of N, O and F, is left out, so its count can be short.", "Energies are from the valence-band top, and states are counted down to −12 eV. A shell may have gaps between its marks, so its centre is a mean and needn't be a level. Weight in a distant band can pull a mark far out, and the centre too.", "The U lowers the filled states of the shell that it acts on and raises the empty ones, so these figures depend on its size.", "The shares of the highest filled and the lowest empty state are means over any states that are degenerate with them. Those within 0.3 eV can differ, since a flatter band nearby can outweigh that state.", "The rest of the states lies in shells that aren't named, such as most elements' outer s, or in no orbital, as between the atoms. Most metals' empty p shells aren't projected on, so their neighbours' counts and shares take in part of that weight.", "The d shell of La is wide enough to take in part of the neighbours' states, so its weight in the filled states can be too high.", "The f shell of La is empty in the free atom, so its count is mixed in from other states, and its weight in the filled states depends much on the projection.", "These states are calculated without spin–orbit coupling, which would split W 5d.", "The remaining notes are on the crystal's structure and ground state.", "In our tests on oxides of divalent Mn or Ni, the gap in r²SCAN with a U was mostly too narrow, by up to 1.8 eV.", "With spin–orbit coupling a gap in r²SCAN+U is usually too narrow, so it needn't be nearer the real one than the gap without.", "r²SCAN+U can choose the wrong magnetic order, or give one to a crystal that really has none."], "caution": "The crystal's structure or ground state is in some doubt; see the notes after the results.", "structure": {"cell": {"a": 5.529, "b": 5.503, "c": 7.837, "beta": 90.24}, "sites": [["Na", "2e", 0.2344, 0.25, 0.5], ["La", "2e", 0.2513, 0.25, -0.0014], ["Ni", "2e", 0.7476, 0.25, 0.7471], ["W", "2e", 0.7503, 0.25, 0.2707], ["O", "2e", 0.6661, 0.25, 0.4933], ["O", "2e", 0.8235, 0.25, 0.0069], ["O", "4f", 0.0148, 0.5058, 0.7192], ["O", "4f", 0.4914, 0.51, 0.7998]], "relaxed_in": "r²SCAN+U (U = 2.4 eV on Ni and 3 eV on W)", "starting_structure": "a calculated one from the Open Quantum Materials Database"}, "values": {"filled_shells": {"La 5d": {"electrons_per_atom": 1.1, "centre_eV": -2.78, "lower_mark_eV": -5.0, "upper_mark_eV": -0.8}, "La 4f": {"electrons_per_atom": 0.2, "centre_eV": -1.76, "lower_mark_eV": -4.2, "upper_mark_eV": -0.5}, "Ni 3d": {"electrons_per_atom": 8.2, "centre_eV": -2.33, "lower_mark_eV": -5.0, "upper_mark_eV": -0.4}, "W 5d": {"electrons_per_atom": 3.0, "centre_eV": -4.43, "lower_mark_eV": -5.6, "upper_mark_eV": -2.6}, "O 2p": {"electrons_per_atom": 4.9, "centre_eV": -2.47, "lower_mark_eV": -5.1, "upper_mark_eV": -0.5}}, "shares_within_0.3_eV_of_the_valence_band_top_percent": {"O 2p": 72, "Ni 3d": 22, "W 5d": 1, "La 5d": 1, "the rest": 3}, "shares_within_0.3_eV_of_the_conduction_band_bottom_percent": {"W 5d": 53, "O 2p": 22, "Ni 3d": 13, "La 5d": 3, "La 4f": 2, "the rest": 6}, "shares_of_the_highest_filled_state_percent": {"O 2p": 67, "Ni 3d": 27, "La 5d": 1, "W 5d": 1, "La 4f": 1, "the rest": 3}, "shares_of_the_lowest_empty_state_percent": {"W 5d": 60, "O 2p": 20, "La 5d": 7, "Ni 3d": 5, "La 4f": 2, "the rest": 7}}, "ground_state": {"method": "r²SCAN+U", "program": "our DFT code", "energy_above_hull_meV_per_atom": 0, "magnetic_order": "antiferromagnetic"}, "notes_on_the_results": {"notes": ["The remaining notes are on the crystal's structure and ground state.", "The ground state's band edges weren't searched for again with spin–orbit coupling, so its gap with that may be too wide."]}, "run_times": {"this_property": ["Our DFT code, r²SCAN+U single point with density of states (40 atoms, 45 k-points, 360-point k-mesh for the density of states, spin-polarised): 2.9 min on 16 vCPUs (AMD EPYC)."]}}